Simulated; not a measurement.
{"formula": "W3Cr4", "space_group": "I4/mmm", "property": "orbital make-up of the electronic states", "method": {"name": "r²SCAN, with Löwdin's projections of the states", "program": "our DFT code", "known_error": "In our tests on 61 crystals, our DFT code and VASP agreed within 0.05 eV on a centre and 1 point on a share nine times in ten, but another choice of orbitals often changes a share by 10 to 60% of itself, and typically moves a centre by 0.1 eV, or by 0.3 for an early metal's d and 0.7 for a metal's p."}, "notes": ["Our DFT code projects the states on free atoms' orbitals, made orthogonal by Löwdin's method, and our own script averages over energy, so counts and shares are approximate.", "A shell's centre is the mean energy of the middle 80% of its filled states, over all its element's atoms, and its marks are the means around their 10% and 90% points. Its count includes its share of the bonds, so a formally empty shell has one too.", "Energies are from the Fermi level, and states are counted down to −17 eV. A shell may have gaps between its marks, so its centre is a mean and needn't be a level. Weight in a distant band can pull a mark far out, and the centre too.", "Densities of states are of both spins, and are converged to about 5%, except beside narrow peaks and in dips. Those at the Fermi level are averaged over about 0.1 eV, so beside a steep edge they take in its tail.", "The rest of the states lies in shells that aren't named, such as most elements' outer s, or in no orbital, as between the atoms. Most metals' empty p shells aren't projected on, so their neighbours' counts and shares take in part of that weight.", "These states are calculated without spin–orbit coupling, which would split W 5d.", "The remaining notes are on the crystal's structure and ground state.", "r²SCAN puts the magnetic metals Cr, Fe and Co too low in energy beside many of their compounds, so one that has been made can seem unstable, most of all where that element is among its competing phases.", "The magnetic orders were compared without spin–orbit coupling, which is strong on W, and can change which is lowest.", "r²SCAN can give a metal moments that are too large, or that the real one lacks, and can choose the wrong order."], "structure": {"cell": {"a": 3.036, "c": 21.106}, "sites": [["W", "2a", 0, 0, 0], ["W", "4e", 0, 0, 0.2883], ["Cr", "4e", 0, 0, 0.1407], ["Cr", "4e", 0, 0, 0.4297]], "relaxed_in": "r²SCAN", "starting_structure": "a calculated one from the Alexandria database"}, "values": {"filled_shells": {"W 5d": {"electrons_per_atom": 4.9, "centre_eV": -2.98, "lower_mark_eV": -5.0, "upper_mark_eV": -1.0}, "Cr 3d": {"electrons_per_atom": 5.1, "centre_eV": -2.37, "lower_mark_eV": -4.2, "upper_mark_eV": -1.0}}, "states_at_the_fermi_level_per_eV_per_atom": 0.23, "mean_states_per_eV_per_atom_in_ranges_from_the_fermi_level": {"−1.5 to 0 eV": 0.77, "−0.3 to 0 eV": 0.3, "0 to 0.3 eV": 0.27, "0 to 1.5 eV": 1.16}, "shares_at_the_fermi_level_percent": {"Cr 3d": 46, "W 5d": 33, "the rest": 21}, "states_at_the_fermi_level_per_eV_per_atom_of_its_element": {"W 5d": 0.18, "Cr 3d": 0.19}}, "ground_state": {"method": "r²SCAN", "program": "our DFT code", "energy_above_hull_meV_per_atom": 185, "magnetic_order": "antiferromagnetic"}, "notes_on_the_results": {"notes": ["Within 1.5 eV of the Fermi level the density of states, per eV and atom and averaged over about 0.1 eV, is highest (1.99) at +1.30 eV. Within 1.5 eV of the Fermi level it is lowest (0.22) at −0.05 eV."]}, "run_times": {"this_property": ["Our DFT code, r²SCAN single point with density of states (14 atoms, 432 k-points, 1,936-point k-mesh for the density of states, spin-polarised): 76 s on 16 vCPUs (Intel Xeon)."]}}